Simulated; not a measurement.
{"material": "SrZrO₃/YInO₃ on SrZrO₃(001)", "family": "junctions of perovskite oxides", "design": {"substrate": "SrZrO3", "face": "001", "first": "SrZrO3", "second": "YInO3"}, "junction": "SrZrO₃/YInO₃ on SrZrO₃(001)", "structure": "perovskite", "substrate": "SrZrO₃", "face": "(001)", "method": {"program": "dft", "version": "0.2.0 for most permittivities and relaxations of superlattices", "settings": "PAW at 520 eV. Each layer is relaxed in r²SCAN as a strained bulk crystal. Its band edges are those of a dielectric-dependent hybrid, which is PBE0 with its share of exact exchange set once to the inverse of the layer's electronic permittivity in r²SCAN. r²SCAN adds the shifts from a finer k-mesh and from spin–orbit coupling. The potentials at the atoms of an r²SCAN superlattice line up the two layers, whose middles are held while the interfaces relax, and the barriers are the mean of its two interfaces'."}, "check_against_measurements": {"summary": "The barrier for holes was compared with five measured junctions (Schafranek et al., 2011; Treske et al., 2015; Baniecki et al., 2017; Kim et al., 2019; Hoffmann et al., 2026), which are too few for a verdict. Two of the five are photoemission values that their authors think 0.3 and 0.4 eV too small, and two more junctions were left out since laboratories disagree. Its mean error was 0.58 eV in a value, more than the measured values' mean size of 0.34 eV, and 0.43 eV in a change between two junctions, which beats predicting no change (0.73 eV) only through one of the five. Two barriers calculated as 1.1 eV were measured as 0.16 and 0.30 eV, and one calculated as −0.54 eV as 0.15 eV. HSE06, which hadn't been chosen beforehand, did better on the same five, with 0.37 eV in a value and 0.16 eV in a change. The barrier for electrons did worse than predicting no change, with a mean error of 1.2 eV on six junctions, whose values were derived from valence offsets and gaps, or from tunnelling fits that their authors call underestimates (Kim et al., 2017 and 2019; Cho et al., 2021). Alloys and the gaps are unchecked.", "properties": {"barrier for holes": {"bar": "missed, with too few cases, an error in a change of 0.43 eV, against a bar of 0.35 and 0.73 for predicting no change, and an error in a value of 0.58 eV, against a bar of 0.17", "least_change_taken_as_resolved": "0.75 eV"}}, "failed": {"barrier for electrons": "an error in a change of 0.83 eV, against a bar of 0.13 and 0.27 for predicting no change"}}, "warnings": "An alloy is one small ordered cell, the interfaces are undoped, and the atoms don't vibrate. Whether a layer could be grown, or would relax its strain, separate or take another structure, is untested. Each bulk layer keeps a centre of inversion, so a ferroelectric is calculated unpolarised. The superlattice's free planes can polarise. In five junctions with a titanate, barring their moves in the plane changed the r²SCAN line-up by up to 0.05 eV. Relaxed in the DFT code's r²SCAN, eleven alloys' lattice constants lay from 0.1% below to 0.8% above the interpolated ones, so an alloy's strains can be out by that much. Two B cations in equal amounts are in rock-salt order, whose gap may be far from a random alloy's. The layers share an AO plane at one interface and a BO₂ plane at the other, and the barriers are the mean of the two. Those planes leave no charge even where the cations' valences differ, so any electron gas is left out.", "definitions": "The barrier for electrons is the second layer's conduction edge less the first's, and that for holes is the first's valence edge less the second's. Of the four methods, the last is the result, and the only one that the check against measurements speaks of. The substrate only sets the lattice in the plane. Strain is positive under tension, against a lattice that in an alloy is interpolated linearly between calculated ones.", "barriers_from_the_first_layer_into_the_second_eV": {"r²SCAN": {"electrons": -0.431, "holes": -0.63}, "HSE06": {"electrons": -0.561, "holes": -0.68}, "dielectric-dependent hybrid": {"electrons": -0.602, "holes": -0.703}, "that hybrid with spin–orbit coupling": {"electrons": -0.595, "holes": -0.704}}, "calculated_alignment": "straddling (type I)", "layers": [{"material": "SrZrO₃", "is_an_ordered_model_of_an_alloy": false, "strains_along_the_cell_vectors_in_the_plane_percent": [0.0, 0.0], "principal_strains_in_the_plane_percent": [0.0, 0.0], "strain_along_the_growth_percent": -0.1, "mean_bonds_A": {"Zr–O": 2.1}, "mean_B_O_B_angles_degrees": {"in the plane": 156.2, "across the plane": 155.5}, "electronic_permittivity_r2scan": 4.25, "share_of_exact_exchange": 0.236, "orbitals_of_the_edges_r2scan": {"valence": {"O 2p": 0.979, "Sr 5s": 0.009}, "conduction": {"O 2p": 0.024, "Zr 4d": 0.976}}, "gap_eV": {"r²SCAN": 4.283, "HSE06": 5.302, "dielectric-dependent hybrid": 5.932, "that hybrid with spin–orbit coupling": 5.925}, "structure_before_relaxing_A": {"symbols": ["O", "O", "O", "O", "O", "O", "O", "O", "O", "O", "O", "O", "Zr", "Zr", "Zr", "Zr", "Sr", "Sr", "Sr", "Sr"], "cell": [[5.812, 0.0, 0.0], [0.0, 5.812, 0.0], [0.0, 0.0, 8.22]], "positions": [[1.3077, 1.5983, -0.205485], [4.2137, 1.3077, 0.205485], [1.5983, 4.5043, -0.205485], [4.5043, 4.2137, 0.205485], [0.290621, 0.0, 2.055], [2.615379, 2.906, 2.055], [1.3077, 1.5983, 4.315485], [4.2137, 1.3077, 3.904515], [1.5983, 4.5043, 4.315485], [4.5043, 4.2137, 3.904515], [-0.290621, 0.0, 6.165], [3.196621, 2.906, 6.165], [0.0, 0.0, 0.0], [2.906, 2.906, 0.0], [0.0, 0.0, 4.11], [2.906, 2.906, 4.11], [2.906, 0.0, 2.055], [0.0, 2.906, 2.055], [2.906, 0.0, 6.165], [0.0, 2.906, 6.165]]}, "structure_after_relaxing_A": {"symbols": ["O", "O", "O", "O", "O", "O", "O", "O", "O", "O", "O", "O", "Zr", "Zr", "Zr", "Zr", "Sr", "Sr", "Sr", "Sr"], "cell": [[5.812, 0.0, 0.0], [0.0, 5.812, 0.0], [0.0, 0.0, 8.211578]], "positions": [[1.249176, 1.657868, 7.889033], [4.155176, 1.248132, 0.322545], [1.656824, 4.563868, 7.889033], [4.562824, 4.154132, 0.322545], [0.433001, 0.10454, 2.052894], [2.472999, 3.01054, 2.052894], [1.249176, 1.657868, 4.428333], [4.155176, 1.248132, 3.783244], [1.656824, 4.563868, 4.428333], [4.562824, 4.154132, 3.783244], [5.378999, -0.10454, 6.158683], [3.339001, 2.80146, 6.158683], [0.0, 0.0, 0.0], [2.906, 2.906, 0.0], [0.0, 0.0, 4.105789], [2.906, 2.906, 4.105789], [2.941757, -0.168638, 2.052894], [-0.035757, 2.737362, 2.052894], [2.870243, 0.168638, 6.158683], [0.035757, 3.074638, 6.158683]]}}, {"material": "YInO₃", "is_an_ordered_model_of_an_alloy": false, "strains_along_the_cell_vectors_in_the_plane_percent": [2.4, 2.4], "principal_strains_in_the_plane_percent": [2.4, 2.4], "strain_along_the_growth_percent": -2.36, "mean_bonds_A": {"In–O": 2.181}, "mean_B_O_B_angles_degrees": {"in the plane": 139.2, "across the plane": 130.4}, "electronic_permittivity_r2scan": 4.29, "share_of_exact_exchange": 0.233, "orbitals_of_the_edges_r2scan": {"valence": {"O 2p": 0.961, "In 4d": 0.033}, "conduction": {"O 2s": 0.256, "O 2p": 0.146, "In 5s": 0.335, "Y 4s": 0.01, "Y 5s": 0.248, "Y 4d": 0.006}}, "gap_eV": {"r²SCAN": 3.222, "HSE06": 4.06, "dielectric-dependent hybrid": 4.626, "that hybrid with spin–orbit coupling": 4.627}, "structure_before_relaxing_A": {"symbols": ["O", "O", "O", "O", "O", "O", "O", "O", "O", "O", "O", "O", "In", "In", "In", "In", "Y", "Y", "Y", "Y"], "cell": [[5.812, 0.0, 0.0], [0.0, 5.812, 0.0], [0.0, 0.0, 7.913768]], "positions": [[1.3077, 1.5983, -0.197846], [4.2137, 1.3077, 0.197846], [1.5983, 4.5043, -0.197846], [4.5043, 4.2137, 0.197846], [0.290597, 0.0, 1.978442], [2.615403, 2.906, 1.978442], [1.3077, 1.5983, 4.15473], [4.2137, 1.3077, 3.759038], [1.5983, 4.5043, 4.15473], [4.5043, 4.2137, 3.759038], [-0.290597, 0.0, 5.935326], [3.196597, 2.906, 5.935326], [0.0, 0.0, 0.0], [2.906, 2.906, 0.0], [0.0, 0.0, 3.956884], [2.906, 2.906, 3.956884], [2.906, 0.0, 1.978442], [0.0, 2.906, 1.978442], [2.906, 0.0, 5.935326], [0.0, 2.906, 5.935326]]}, "structure_after_relaxing_A": {"symbols": ["O", "O", "O", "O", "O", "O", "O", "O", "O", "O", "O", "O", "In", "In", "In", "In", "Y", "Y", "Y", "Y"], "cell": [[5.812, 0.0, 0.0], [0.0, 5.812, 0.0], [0.0, 0.0, 7.837838]], "positions": [[1.050403, 1.856286, 7.328113], [3.956403, 1.049714, 0.509725], [1.855597, 4.762286, 7.328113], [4.761597, 3.955714, 0.509725], [0.802334, 0.418639, 1.959459], [2.103666, 3.324639, 1.959459], [1.050403, 1.856286, 4.428644], [3.956403, 1.049714, 3.409194], [1.855597, 4.762286, 4.428644], [4.761597, 3.955714, 3.409194], [5.009666, -0.418639, 5.878378], [3.708334, 2.487361, 5.878378], [0.0, 0.0, 0.0], [2.906, 2.906, 0.0], [-0.0, 0.0, 3.918919], [2.906, 2.906, 3.918919], [2.939056, -0.321049, 1.959459], [-0.033056, 2.584951, 1.959459], [2.872944, 0.321049, 5.878378], [0.033056, 3.227049, 5.878378]]}}], "superlattice": {"thicknesses_A": {"SrZrO₃": 22.6, "YInO₃": 25.5}, "atoms_held": [1, 3, 6, 8, 11, 14, 17, 20, 23, 26, 29, 31, 34, 36, 39, 42, 45, 48, 51, 53, 56, 59, 63, 66, 70, 73, 76, 79, 82, 85, 89, 92, 95, 98, 102, 105, 108, 111, 115, 118], "structure_before_relaxing_A": {"symbols": ["O", "O", "O", "O", "O", "O", "O", "O", "O", "O", "O", "O", "O", "O", "O", "O", "O", "O", "O", "O", "O", "O", "O", "O", "O", "O", "O", "O", "O", "O", "O", "O", "O", "Zr", "Zr", "Zr", "Zr", "Zr", "Zr", "Zr", "Zr", "Zr", "Zr", "Zr", "Sr", "Sr", "Sr", "Sr", "Sr", "Sr", "Sr", "Sr", "Sr", "Sr", "Sr", "O", "O", "O", "O", "O", "O", "O", "O", "O", "O", "O", "O", "O", "O", "O", "O", "O", "O", "O", "O", "O", "O", "O", "O", "O", "O", "O", "O", "O", "O", "O", "O", "O", "O", "O", "O", "O", "O", "O", "In", "In", "In", "In", "In", "In", "In", "In", "In", "In", "In", "In", "In", "Y", "Y", "Y", "Y", "Y", "Y", "Y", "Y", "Y", "Y", "Y", "Y", "Y"], "cell": [[5.812, 0.0, 0.0], [0.0, 5.812, 0.0], [0.0, 0.0, 48.054813]], "positions": [[1.249176, 1.657868, 47.732268], [1.249176, 1.657868, 7.889033], [1.249176, 1.657868, 16.100611], [4.155176, 1.248132, 8.534123], [4.155176, 1.248132, 16.745701], [1.656824, 4.563868, 47.732268], [1.656824, 4.563868, 7.889033], [1.656824, 4.563868, 16.100611], [4.562824, 4.154132, 8.534123], [4.562824, 4.154132, 16.745701], [0.433001, 0.10454, 2.052894], [0.433001, 0.10454, 10.264472], [0.433001, 0.10454, 18.47605], [2.472999, 3.01054, 2.052894], [2.472999, 3.01054, 10.264472], [2.472999, 3.01054, 18.47605], [1.249176, 1.657868, 4.428333], [1.249176, 1.657868, 12.639911], [1.249176, 1.657868, 20.851489], [4.155176, 1.248132, 3.783244], [4.155176, 1.248132, 11.994822], [4.155176, 1.248132, 20.2064], [1.656824, 4.563868, 4.428333], [1.656824, 4.563868, 12.639911], [1.656824, 4.563868, 20.851489], [4.562824, 4.154132, 3.783244], [4.562824, 4.154132, 11.994822], [4.562824, 4.154132, 20.2064], [5.378999, 5.70746, 6.158683], [5.378999, 5.70746, 14.370261], [3.339001, 2.80146, 6.158683], [3.339001, 2.80146, 14.370261], [3.339001, 2.80146, 22.581839], [0.0, 0.0, 0.0], [0.0, 0.0, 8.211578], [0.0, 0.0, 16.423156], [2.906, 2.906, 8.211578], [2.906, 2.906, 16.423156], [0.0, 0.0, 4.105789], [0.0, 0.0, 12.317367], [0.0, 0.0, 20.528945], [2.906, 2.906, 4.105789], [2.906, 2.906, 12.317367], [2.906, 2.906, 20.528945], [2.941757, 5.643362, 2.052894], [2.941757, 5.643362, 10.264472], [2.941757, 5.643362, 18.47605], [5.776243, 2.737362, 2.052894], [5.776243, 2.737362, 10.264472], [5.776243, 2.737362, 18.47605], [2.870243, 0.168638, 6.158683], [2.870243, 0.168638, 14.370261], [0.035757, 3.074638, 6.158683], [0.035757, 3.074638, 14.370261], [0.035757, 3.074638, 22.581839], [1.050403, 1.856286, 24.031574], [1.050403, 1.856286, 31.869412], [1.050403, 1.856286, 39.70725], [3.956403, 1.049714, 25.051024], [3.956403, 1.049714, 32.888862], [3.956403, 1.049714, 40.7267], [3.956403, 1.049714, 0.509725], [1.855597, 4.762286, 24.031574], [1.855597, 4.762286, 31.869412], [1.855597, 4.762286, 39.70725], [4.761597, 3.955714, 25.051024], [4.761597, 3.955714, 32.888862], [4.761597, 3.955714, 40.7267], [4.761597, 3.955714, 0.509725], [0.802334, 0.418639, 26.500758], [0.802334, 0.418639, 34.338596], [0.802334, 0.418639, 42.176434], [2.103666, 3.324639, 26.500758], [2.103666, 3.324639, 34.338596], [2.103666, 3.324639, 42.176434], [1.050403, 1.856286, 28.969943], [1.050403, 1.856286, 36.807781], [1.050403, 1.856286, 44.645619], [3.956403, 1.049714, 27.950493], [3.956403, 1.049714, 35.788331], [3.956403, 1.049714, 43.626169], [1.855597, 4.762286, 28.969943], [1.855597, 4.762286, 36.807781], [1.855597, 4.762286, 44.645619], [4.761597, 3.955714, 27.950493], [4.761597, 3.955714, 35.788331], [4.761597, 3.955714, 43.626169], [5.009666, 5.393361, 22.581839], [5.009666, 5.393361, 30.419677], [5.009666, 5.393361, 38.257515], [5.009666, 5.393361, 46.095353], [3.708334, 2.487361, 30.419677], [3.708334, 2.487361, 38.257515], [3.708334, 2.487361, 46.095353], [0.0, 0.0, 24.541299], [0.0, 0.0, 32.379137], [0.0, 0.0, 40.216975], [2.906, 2.906, 24.541299], [2.906, 2.906, 32.379137], [2.906, 2.906, 40.216975], [2.906, 2.906, 0.0], [0.0, 0.0, 28.460218], [0.0, 0.0, 36.298056], [0.0, 0.0, 44.135894], [2.906, 2.906, 28.460218], [2.906, 2.906, 36.298056], [2.906, 2.906, 44.135894], [2.939056, 5.490951, 26.500758], [2.939056, 5.490951, 34.338596], [2.939056, 5.490951, 42.176434], [5.778944, 2.584951, 26.500758], [5.778944, 2.584951, 34.338596], [5.778944, 2.584951, 42.176434], [2.872944, 0.321049, 22.581839], [2.872944, 0.321049, 30.419677], [2.872944, 0.321049, 38.257515], [2.872944, 0.321049, 46.095353], [0.033056, 3.227049, 30.419677], [0.033056, 3.227049, 38.257515], [0.033056, 3.227049, 46.095353]]}, "structure_after_relaxing_A": {"symbols": ["O", "O", "O", "O", "O", "O", "O", "O", "O", "O", "O", "O", "O", "O", "O", "O", "O", "O", "O", "O", "O", "O", "O", "O", "O", "O", "O", "O", "O", "O", "O", "O", "O", "Zr", "Zr", "Zr", "Zr", "Zr", "Zr", "Zr", "Zr", "Zr", "Zr", "Zr", "Sr", "Sr", "Sr", "Sr", "Sr", "Sr", "Sr", "Sr", "Sr", "Sr", "Sr", "O", "O", "O", "O", "O", "O", "O", "O", "O", "O", "O", "O", "O", "O", "O", "O", "O", "O", "O", "O", "O", "O", "O", "O", "O", "O", "O", "O", "O", "O", "O", "O", "O", "O", "O", "O", "O", "O", "O", "In", "In", "In", "In", "In", "In", "In", "In", "In", "In", "In", "In", "In", "Y", "Y", "Y", "Y", "Y", "Y", "Y", "Y", "Y", "Y", "Y", "Y", "Y"], "cell": [[5.812, 0.0, 0.0], [0.0, 5.812, 0.0], [0.0, 0.0, 48.054813]], "positions": [[1.124465, 1.669417, 47.565476], [1.249176, 1.657868, 7.889033], [1.255404, 1.656849, 16.108607], [4.155176, 1.248132, 8.534123], [4.166073, 1.261964, 16.744823], [1.684735, 4.633895, 47.480488], [1.656824, 4.563868, 7.889033], [1.652567, 4.560946, 16.083563], [4.562824, 4.154132, 8.534123], [4.557538, 4.162687, 16.733119], [0.424793, 0.095406, 2.040901], [0.433001, 0.10454, 10.264472], [0.45695, 0.084928, 18.47442], [2.45963, 3.044552, 2.074661], [2.472999, 3.01054, 10.264472], [2.455596, 3.05206, 18.480424], [1.248205, 1.638721, 4.425429], [1.249176, 1.657868, 12.639911], [1.329472, 1.624071, 20.882499], [4.148638, 1.225242, 3.794364], [4.155176, 1.248132, 11.994822], [4.196476, 1.267929, 20.098778], [1.652358, 4.553256, 4.438891], [1.656824, 4.563868, 12.639911], [1.777367, 4.669421, 21.001742], [4.572332, 4.132658, 3.806734], [4.562824, 4.154132, 11.994822], [4.636873, 4.133504, 20.13379], [5.37714, 5.706103, 6.161846], [5.378999, 5.70746, 14.370261], [3.334804, 2.793189, 6.160973], [3.339001, 2.80146, 14.370261], [3.495512, 2.568431, 22.467747], [-0.070666, -0.018596, 0.008599], [0.0, 0.0, 8.211578], [0.004406, -0.004348, 16.423616], [2.906, 2.906, 8.211578], [2.905671, 2.913042, 16.421942], [-0.006617, -0.019951, 4.117028], [0.0, 0.0, 12.317367], [-0.022216, 0.024903, 20.533496], [2.902691, 2.888122, 4.098401], [2.906, 2.906, 12.317367], [2.961731, 2.954531, 20.526978], [2.90682, 5.59807, 2.114114], [2.941757, 5.643362, 10.264472], [2.945241, 5.664884, 18.456454], [5.797136, 2.701577, 2.092434], [5.776243, 2.737362, 10.264472], [5.782422, 2.722812, 18.427083], [2.868612, 0.163796, 6.164205], [2.870243, 0.168638, 14.370261], [0.031854, 3.064753, 6.160094], [0.035757, 3.074638, 14.370261], [0.075071, 3.140128, 22.594786], [1.3422, 1.611876, 23.941072], [1.050403, 1.856286, 31.869412], [0.958418, 1.90235, 39.769684], [4.148845, 1.148541, 25.148432], [3.956403, 1.049714, 32.888862], [3.844865, 0.998806, 40.598555], [3.988713, 0.991725, 0.297231], [1.997565, 4.773517, 24.08253], [1.855597, 4.762286, 31.869412], [1.774491, 4.725177, 39.657539], [4.836123, 3.953186, 24.999356], [4.761597, 3.955714, 32.888862], [4.661896, 4.017877, 40.855647], [4.799792, 3.958912, 0.281309], [0.824861, 0.403884, 26.526896], [0.802334, 0.418639, 34.338596], [0.826088, 0.42515, 42.151358], [2.076301, 3.320935, 26.481367], [2.103666, 3.324639, 34.338596], [2.125854, 3.32246, 42.194912], [0.916881, 1.907231, 28.899505], [1.050403, 1.856286, 36.807781], [1.201553, 1.798911, 44.745389], [3.847344, 1.006963, 28.021507], [3.956403, 1.049714, 35.788331], [4.132416, 1.137787, 43.458378], [1.740765, 4.708282, 29.051788], [1.855597, 4.762286, 36.807781], [2.041005, 4.848775, 44.544798], [4.631358, 4.011513, 27.862132], [4.761597, 3.955714, 35.788331], [4.967382, 3.876421, 43.791597], [5.081661, 5.673662, 22.491197], [4.987665, 5.386064, 30.425653], [5.009666, 5.393361, 38.257515], [5.068823, 5.465113, 46.076755], [3.676663, 2.496158, 30.409095], [3.708334, 2.487361, 38.257515], [3.716331, 2.491536, 46.079606], [0.076661, -0.030621, 24.540021], [0.0, 0.0, 32.379137], [-0.036031, 0.004246, 40.21796], [2.956608, 2.891319, 24.548281], [2.906, 2.906, 32.379137], [2.875472, 2.911478, 40.215435], [2.931819, 2.91208, 0.002525], [-0.04087, -0.011837, 28.453285], [0.0, 0.0, 36.298056], [0.07847, 0.00395, 44.122521], [2.83933, 2.905286, 28.455798], [2.906, 2.906, 36.298056], [2.98085, 2.915575, 44.123796], [2.969925, 5.486568, 26.445923], [2.939056, 5.490951, 34.338596], [2.946562, 5.509755, 42.173771], [5.744184, 2.568975, 26.55356], [5.778944, 2.584951, 34.338596], [5.792588, 2.585288, 42.174572], [2.806352, 0.354522, 22.56686], [2.878233, 0.303289, 30.401], [2.872944, 0.321049, 38.257515], [2.834064, 0.353304, 46.152886], [0.030724, 3.23919, 30.445038], [0.033056, 3.227049, 38.257515], [0.031206, 3.203983, 46.089676]]}}, "run_times": ["r²SCAN relaxation of a strained layer in the DFT code, 4 runs (20 atoms): 45 to 67 s each on 16 vCPUs (AMD EPYC, Intel Xeon).", "r²SCAN bands and permittivity of a strained layer in the DFT code, 2 runs (20 atoms): 98 to 107 s each on 16 vCPUs (Intel Xeon).", "r²SCAN, HSE06, dielectric-dependent hybrid and spin–orbit levels of a strained layer in the DFT code, 2 runs (20 atoms): 116 to 235 s each on 16 vCPUs (AMD EPYC, Intel Xeon).", "r²SCAN relaxation of the superlattice (120 atoms): 204 s on 16 vCPUs (AMD EPYC)."]}